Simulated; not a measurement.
{"formula": "DyCuGe", "space_group": "P6_3mc", "property": "relaxed structure and ground state", "method": {"name": "vdW-DF2", "program": "VASP 6.6.1", "in_general": "The crystal is relaxed with density functional theory in VASP, a plane-wave PAW code, using vdW-DF2, a nonlocal van der Waals functional, with spin. DFT starts from a learned potential's guess (PET-MAD or PET-OMat) where that lies near the starting structure, and from the starting structure too where the guess goes far. A few collinear magnetic orders are tried wherever a moment survives, and the relaxation keeps the starting symmetry unless such an order lowers it. All this is at 0 K, for perfectly ordered crystals, without zero-point energy, spin–orbit coupling or a Hubbard U. VASP gives the energies, forces and stresses, and our own optimiser moves the atoms and the cell, with the stress corrected for the finite cutoff.", "caveats": ["Holding 4f in the core can leave false steps in formation energy against La and Lu, which keep it in the valence. We haven't measured them in vdW-DF2. A frozen 4f shell overstates the lanthanides' contraction. In our r²SCAN tests against measured cells, insulators' volumes were typically 2% too large with Pr or Nd and 1 to 2% too small with Dy to Tm, against 0.5% too large with Y, La or Lu.", "Our PAW files hold the 4f electrons of Dy in the core, as those of a trivalent ion, so its 4f moments and levels are left out unless a method treats that shell by name."]}, "notes": ["Dy is calculated as trivalent, with its 4f electrons held in the core, so their moment and levels are left out.", "Holding 4f in the core can leave false steps in formation energy against La and Lu, which keep it in the valence. We haven't measured them in vdW-DF2. A frozen 4f shell overstates the lanthanides' contraction. In our r²SCAN tests against measured cells, insulators' volumes were typically 2% too large with Pr or Nd and 1 to 2% too small with Dy to Tm, against 0.5% too large with Y, La or Lu."], "structure": {"cell": {"a": 4.361, "c": 7.508}, "sites": [["Dy", "2a", 0, 0, 0], ["Cu", "2b", "1/3", "2/3", 0.2212], ["Ge", "2b", "1/3", "2/3", 0.774]], "relaxed_in": "vdW-DF2", "starting_structure": "a calculated one from the Materials Project", "before_relaxation": {"space_group": "P6_3mc", "cell": {"a": 4.232, "c": 7.203}, "sites": [["Dy", "2a", 0, 0, 0], ["Cu", "2b", "1/3", "2/3", 0.2139], ["Ge", "2b", "1/3", "2/3", 0.7758]]}}, "values": {"volume_Å3_per_atom": 20.61, "density_g_per_cm3": 8.02, "formation_energy_eV_per_atom": -0.591, "band_gap_eV": 0.0, "magnetic_order_without_4f_moments": "none"}, "notes_on_the_results": {"notes": ["Relaxed DyCuGe: space group P6_3mc, 6 atoms in the primitive cell, 20.61 Å³ per atom, 8.02 g/cm³", "Neighbours: Dy has 6 Cu (3 at 3.02 and 3 at 3.27 Å) and 6 Ge (3 at 3.04 and 3 at 3.25 Å). Cu has 3 Ge at 2.55 Å and 6 Dy (3 at 3.02 and 3 at 3.27 Å). Ge has 3 Cu at 2.55 Å and 6 Dy (3 at 3.04 and 3 at 3.25 Å). The shortest Dy–Dy distance is 3.75 Å.", "Formation energy: −0.591 eV per atom, from hcp Dy (space group P6_3/mmc), fcc Cu (space group Fm-3m) and Ge (space group Fd-3m).", "Magnetism: no moments. No lower state came from starting with parallel spins. Dy's 4f moment is left out, since its 4f electrons are held in the core.", "Band gap (vdW-DF2): none, so it is a metal. Its electrons could fill whole bands, but these overlap the next by at least 0.97 eV. The density of states at the Fermi level, averaged over about 0.1 eV, is 0.16 per eV per atom."]}, "run_times": {"this_calculation": ["The learned potential PET-OMat, first guess at the structure, which DFT may not use (6 atoms): 9 s on 4 vCPUs (Intel Xeon).", "VASP, vdW-DF2 single point, 4 runs (6 atoms): from 35 s (75 k-points, spin-polarised, light settings) to 65 s (320 k-points, spin-polarised, light settings) on 16 vCPUs (Intel Xeon), summing to 3.1 min.", "The learned potential PET-OMat, finite-difference Hessian to precondition DFT's relaxation (6 atoms): 8 s on 4 vCPUs (Intel Xeon).", "VASP, vdW-DF2 relaxation (6 atoms, 196 k-points, 3 steps): 2.1 min on 16 vCPUs (Intel Xeon).", "VASP, vdW-DF2 single point with band energies (6 atoms, 486 k-points, bands at 90 k-points): 83 s on 16 vCPUs (AMD EPYC).", "Together these used 1.8 vCPU-hours."]}}